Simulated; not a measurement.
{"formula": "Fe5Ni3", "space_group": "Cmmm", "property": "magnetic ground state among collinear orders", "method": {"name": "r²SCAN", "program": "dft", "known_error": "On metals of V to Ni other than oxides and halides in our tests, it told rightly whether a magnet has a net moment or is an antiferromagnet in 82 of 96, made strong magnets' net moments 14% too large on average, and gave moments to 13 of 22 that have no magnetic order. Its competing phases and elements may have used any of our builds. Put on one zero, their energies agreed within 0.13 meV per atom in nine of ten, but about one magnetic run in fifty ended in another state."}, "notes": ["The moments are spins alone, and a site's is that within a sphere whose radius is about 0.4 of its atom's shortest bond.", "A label such as Fe1 counts that element's sites, in the structure's order.", "Moments that are too large can reverse the polarisation's sign, as they do in iron.", "r²SCAN puts the magnetic metals Cr, Fe and Co too low in energy beside many of their compounds, so one that has been made can seem unstable, most of all where that element is among its competing phases.", "In our tests r²SCAN made most magnetic metals' net moments too large, a few by over half. A weak moment can be several times too large, and even a large one may not be real."], "caution": "Some of these results are doubtful; see the notes after them.", "values": {"magnetic_order": "ferromagnetic", "kind_of_order_is_decided_in_this_method": true, "net_moment_μB_per_formula_unit": 16.5, "magnetisation_T": 2.1, "site_moments_μB": {"Fe1": 2.92, "Fe2": 2.85, "Fe3": 3.01, "Ni1": 0.88, "Ni2": 0.9}, "spin_polarisation_at_fermi_level_percent": -58, "list_of_orders": [{"order": "parallel spins", "energy_meV_per_magnetic_atom": 0}, {"order": "spins opposed in half of the Fe1–Fe2 pairs at 2.46 Å, none of the Fe2–Fe3 pairs at 2.48 Å and none of the Fe3–Fe3 pairs at 3.04 Å", "energy_meV_per_magnetic_atom": 152}, {"order": "spins opposed in none of the Fe1–Fe2 pairs at 2.46 Å, half of the Fe2–Fe3 pairs at 2.48 Å and none of the Fe3–Fe3 pairs at 3.04 Å", "energy_meV_per_magnetic_atom": 159}, {"order": "spins opposed in all of the Fe1–Fe2 pairs at 2.46 Å, none of the Fe2–Fe3 pairs at 2.48 Å and none of the Fe3–Fe3 pairs at 3.04 Å", "energy_meV_per_magnetic_atom": 167}]}, "measured": ["Measured on Fe0.625Ni0.375 (alloy): saturation moment per atom 1.914 μB (2 K, mean moment, mainly fcc)."], "structure": {"cell": {"a": 6.062, "b": 7.722, "c": 3.911}, "sites": [["Fe", "2a", 0, 0, 0], ["Fe", "4e", 0.25, 0.25, 0], ["Fe", "4j", 0, 0.2749, 0.5], ["Ni", "2b", 0.5, 0, 0], ["Ni", "4h", 0.2214, 0, 0.5]], "relaxed_in": "r²SCAN", "starting_structure": "a calculated one from the Alexandria database"}, "ground_state": {"method": "r²SCAN", "program": "dft", "energy_above_hull_meV_per_atom": 37}, "notes_on_the_results": {"notes": ["By their coarse meshes of k-points, the list's energies can be several meV off.", "The polarisation is averaged over about 0.1 eV, and is negative since it favours the minority spin.", "The crystal's relaxation moved far from the starting structure.", "This is the lowest state found from 24 collinear starts. The list's distances and energies, per Fe or Ni atom, are from rougher runs with fewer k-points, on the structure relaxed from parallel spins. With the two compared states relaxed and with the full k-points, the best other state lies 139 meV per Fe or Ni atom higher. The list leaves out further states, from +185 up."]}}